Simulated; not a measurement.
{"formula": "Sc2Ir3In", "space_group": "P-3m1", "property": "electric field gradients and quadrupole couplings", "method": {"name": "r²SCAN", "program": "dft", "known_error": "These runs use's own PAW data, which differ from the ground state's."}, "notes": ["The gradients are for atoms at rest. Vzz is the tensor's principal value of largest size. A coupling is the size of eQVzz/h, for the isotope's tabulated quadrupole moment Q (Stone, IAEA, INDC(NDS)-0833, 2021). A site's number counts its element's sites in the structure's order.", "Spin–orbit coupling is left out, which can move the gradients at and beside Ir and In. In our tests it moved some heavy elements' by next to nothing, and Bi's in Bi₂Se₃ by over half."], "caution": "Some of these results are doubtful; see the notes after them.", "values": {"sites": {"Sc1": {"Vzz_1e21_V_per_m2": -0.42, "asymmetry": 0.0, "isotope": "45Sc", "quadrupole_coupling_size_MHz": 2.25, "highest_NQR_line_MHz": 0.481}, "Sc2": {"Vzz_1e21_V_per_m2": 1.13, "asymmetry": 0.0, "isotope": "45Sc", "quadrupole_coupling_size_MHz": 5.99, "highest_NQR_line_MHz": 1.28}, "Sc3": {"Vzz_1e21_V_per_m2": -0.36, "asymmetry": 0.0, "isotope": "45Sc", "quadrupole_coupling_size_MHz": 1.9, "highest_NQR_line_MHz": 0.408}, "Ir1": {"Vzz_1e21_V_per_m2": 4.1, "asymmetry": 0.0, "Vzz_axis": "along c (towards a neighbouring Sc)", "isotope": "191Ir", "quadrupole_coupling_size_MHz": 81.0, "highest_NQR_line_MHz": 40.5}, "Ir2": {"Vzz_1e21_V_per_m2": 1.55, "asymmetry": 0.0, "Vzz_axis": "along c (along its bonds to In and Sc)", "isotope": "191Ir", "quadrupole_coupling_size_MHz": 30.6, "highest_NQR_line_MHz": 15.3}, "Ir3": {"Vzz_1e21_V_per_m2": -3.39, "asymmetry": 0.0, "Vzz_axis": "along c (along its bonds to In and Sc)", "isotope": "191Ir", "quadrupole_coupling_size_MHz": 67.0, "highest_NQR_line_MHz": 33.5}, "In": {"Vzz_1e21_V_per_m2": 0.72, "asymmetry": 0.0, "isotope": "115In", "quadrupole_coupling_size_MHz": 13.4, "highest_NQR_line_MHz": 2.24}}}, "structure": {"cell": {"a": 4.537, "c": 11.13}, "sites": [["Sc", "1a", 0, 0, 0], ["Sc", "1b", 0, 0, 0.5], ["Sc", "2d", "1/3", "2/3", 0.1702], ["Ir", "2c", 0, 0, 0.2464], ["Ir", "2d", "1/3", "2/3", 0.4177], ["Ir", "2d", "1/3", "2/3", 0.9197], ["In", "2d", "1/3", "2/3", 0.6671]], "relaxed_in": "r²SCAN", "starting_structure": "a guess, made by putting other elements into another crystal's structure, and relaxing or resizing it with learned potentials"}, "ground_state": {"method": "r²SCAN", "program": "dft", "energy_above_hull_meV_per_atom": 1, "magnetic_order": "none"}, "notes_on_the_results": {"notes": ["At Ir2, a coarser mesh of k-points changes the gradient by 7%.", "By Löwdin's projections in the DFT code, Ir1's d orbitals hold 8.16 electrons, and dxy + dx²−y² − (dxz + dyz)/2 − dz² is +0.01, with z along the axis of Vzz; Ir2's d orbitals hold 8.18 electrons, and dxy + dx²−y² − (dxz + dyz)/2 − dz² is +0.01, with z along the axis of Vzz; Ir3's d orbitals hold 8.10 electrons, and dxy + dx²−y² − (dxz + dyz)/2 − dz² is −0.01, with z along the axis of Vzz. These counts move charge from anions to cations, so they compare only between sites with like neighbours, and to about 0.03 electron. A positive imbalance makes Vzz more positive, but uneven p orbitals, which aren't counted, often outweigh it.", "The gradient at Ir1, Ir2 and Ir3 is less sure than the known error says.", "At Sc1, Sc2, Sc3 and In, a coarser mesh of k-points may change the gradient by up to a quarter, or by 0.04 × 10²¹ V/m² where it is small."]}, "run_times": {"this_property": ["r²SCAN single point with electric field gradients (12 atoms, 1,125 k-points): 84 s on 4 vCPUs (Intel Xeon).", "r²SCAN single point with electric field gradients on a coarser k-mesh as a check (12 atoms, 605 k-points): 46 s on 4 vCPUs (Intel Xeon).", "r²SCAN single point (12 atoms, 605 k-points): 38 s on 4 vCPUs (AMD EPYC).", "Together these used 11 vCPU-minutes."]}}